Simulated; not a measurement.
{"formula": "Gd3Si2O6Cl5", "space_group": "C2/m", "property": "Bader charges", "method": {"name": "r²SCAN, with Bader's analysis of the density", "program": "our DFT code", "known_error": "In our tests on over 100 crystals, our DFT code's and VASP's mean charges of an element differed by 0.01 e in the median, and by about 0.3 e at most, in perchlorates, where our DFT code's match a calculation with all the electrons."}, "notes": ["Sites are numbered by element in the order of the structure's list, and are given only where an element's atoms differ by 0.05 e or more.", "A Bader charge is not an oxidation state: in a salt it's usually smaller, and in an alloy it also counts how the atoms share the space.", "Our own script averages the atoms' charges, and gives any maximum of the density on a bond between two like atoms of a non-metal or metalloid to those atoms.", "The remaining notes are on the crystal's structure and ground state.", "The gap in r²SCAN is typically 20 to 30% too narrow, by our tests.", "r²SCAN can choose the wrong magnetic order, or give one to a crystal that really has none."], "caution": "The crystal's structure or ground state is in some doubt; see the notes after the results.", "values": {"mean_charges_e": {"Gd": 2.21, "Si": 3.34, "O": -1.6, "Cl": -0.74}, "charges_of_unlike_sites_e": {"O1": -1.7, "O2": -1.69, "O3": -1.55, "O4": -1.55}, "mean_basin_volumes_Å3": {"Gd": 15.5, "Si": 2.7, "O": 16.2, "Cl": 32.7}}, "structure": {"cell": {"a": 10.616, "b": 10.496, "c": 11.79, "beta": 103.16}, "sites": [["Gd", "4e", 0.25, 0.25, 0], ["Gd", "8j", 0.1667, 0.2484, 0.669], ["Si", "8j", 0.0361, 0.1447, 0.1429], ["O", "4g", 0, 0.1434, 0], ["O", "4i", 0.0473, 0, 0.1905], ["O", "8j", 0.0865, 0.2173, 0.8281], ["O", "8j", 0.1738, 0.2163, 0.1719], ["Cl", "4i", 0.2268, 0, 0.6678], ["Cl", "4i", 0.3142, 0, 0.0034], ["Cl", "4i", 0.3799, 0, 0.3576], ["Cl", "8j", 0.1058, 0.2159, 0.4202]], "relaxed_in": "r²SCAN", "starting_structure": "a calculated one from the Materials Project"}, "ground_state": {"method": "r²SCAN", "program": "our DFT code", "energy_above_hull_meV_per_atom": 2, "magnetic_order": "antiferromagnetic", "kind_of_order_is_decided_in_this_method": false}, "notes_on_the_results": {"notes": ["The basins leave out 2% of the cell, where the density is under 0.001 electrons per bohr³.", "The remaining notes are on the crystal's structure and ground state.", "The magnetic order is undecided, since the lowest states are too close to rank with confidence."]}, "run_times": {"this_property": ["Our DFT code, r²SCAN single point with Bader charges (32 atoms, 72 k-points, spin-polarised): 2.0 min on 16 vCPUs (AMD EPYC)."]}}